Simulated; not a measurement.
{"film": "Ru", "face": "Ru(10-11)", "precursor": "Ru(PhEt)(chd)", "co_reactants": ["O3", "H2"], "abbreviations": {"PhEt": "ethylbenzene, C8H10", "chd": "1,3-cyclohexadiene, C6H8", "C6H6": "benzene, C6H6"}, "about": "A calculated cycle of thermal atomic layer deposition (ALD), in growth on one face of the film itself, so it says nothing of nucleation on another material. Its values are calculated, and use a measurement only where they say so. The precursor and the process may never have been tried, and volatility wasn't calculated. * marks an adsorbed species, (g) a gas and (s) a solid. Formulas show which atoms are joined, and no multiple bonds.", "caveat": "In rev-vdW-DF2's tests of this slab with Cl, CO and an adatom, a finer k-mesh than the energies' moved an energy of adsorption by up to 0.02 eV (1.0%), a wider cell (where the site was the same) by 0.008 eV (0.4%), and more held layers by 0.09 eV (4.8%), where the percentages are of those energies' mean size.", "series": ["Thermal ALD on Ru(10-11) with O3 and then H2, in which the metal's precursor changes", "Thermal ALD on Ru(10-11) from Ru(PhEt)(chd), in which the co-reactant changes", "Thermal ALD from Ru(PhEt)(chd) and O3 and then H2, in which the film or its face changes"], "conditions": "Ru(PhEt)(chd) at 10 Pa for 2 s, then O3 at 100 Pa for 10 s, then H2 at 100 Pa for 10 s, each followed by 5 s in vacuum.", "method": {"slab": "The slab was cut from the crystal at rev-vdW-DF2's lattice (a = 2.711, c = 4.276 Å), and is 6.5 Å thick, with its lowest 50% of atoms held. In rev-vdW-DF2 its surface energy is 10% above that of the lowest face that was tried, (0001).", "dft": "Plane-wave PAW DFT in our DFT code. Each adsorbed fragment and each step was calculated alone on a slab about 11 to 14 Å wide. Learned potentials proposed poses and paths, and rev-vdW-DF2 gave the structures and the adsorbates' harmonic vibrations. r²SCAN+rVV10, optB88-vdW and RPBE are single points on those. optB88-vdW is close kin to rev-vdW-DF2, so their agreement shows little. RPBE has no dispersion, and can leave a molecule unbound on those structures, which acts as a false barrier to its landing, so its kinetics means little for bulky precursors.", "network": "The steps were listed by rule: the loss of each ligand, the scissions of small fragments, chosen transfers of H and of ligands, and the ways to volatile products. A step outside that list may be faster. A metal complex or silane that any of our cycles doses is taken only in the pose in which it lands, even where a step makes it on the face. Some have a form that is lower by 0.2 to about 2 eV, so such a step can be far too slow. A larger ligand breaks down only by the one or two routes that a rough search with the learned potential PET-MAD found easiest, and takes H in one order. That choice matters: for one Ru precursor, adding other cycles' carbon fragments cut the growth 7 to 600 times, and the precursor's own deposition thousands of times.", "rates": "Harmonic transition-state theory, on the adsorbates' own modes less a saddle's lowest, with those under 50 cm⁻¹ raised to that, and ideal gases with their full entropy. There's no tunnelling, and equivalent paths count once. Diffusion and a molecule's landing in its adsorbed state are assumed to have no barrier. An atom joins or leaves a solid, with no barrier, as a bare adatom. On a flat face a lone one usually lies well above the solid, so the last ligand may leave more easily at a real step or island. A metal atom can also do so with one of the face's O, as at a kink, and in a further run with one halogen. Either can give etching, which may or may not be real. Where DFT's layers of a compound film's own elements, or of Al or Zn, gather into islands, atoms also pass straight between those and the solids, which can speed etching as well as growth, though a step's values are a lone adatom's. Other atoms first have to leave theirs.", "simulation": "Our own mean-field rate equations, with 15 sites a nm² and nothing fitted to measurements, ran from the clean face for up to 100 cycles. Residues can go on building up for thousands, so even a growth that isn't marked as still changing may later fall, or stop. By-products never return, one with a metal, Si or B but no C or H leaves no faster than its vapour pressure in that functional allows (where it isn't also a reactant, and the calculated solids and 100 Pa of O2 can make it up; RPBE's is often many powers of ten above the others', and can give false etching), and the face keeps its structure. In a cycle, residues stay on top and block the face, and a solid that their chemical potentials favour is only noted. The precursor was also run by itself, on the steps that all its cycles on this face share, and once more with its metal's carbides, nitrides, oxides and phosphides free to grow and one atomic layer of the film within reach. Any carbon of its own can also become graphite, with no barrier, in a third such run, and in no other. In those three its own O, and its N except on a nitride, are crowded as its other fragments are. No other solid has a surface of its own, so the model can miss the growth of an oxide that ends a real window. The cycles ended sooner only where they repeated exactly, or were very slow to integrate. Any others are marked as still changing if their deposit varied by over 5% plus 0.005 atoms a nm² in the last 30, unless they swing. A swing's mean can depend on the time steps. Bare foreign adatoms that are under 1e-20 a site name no solid, unless the face also holds islands of them, or bare carbon chains.", "crowding": "A fragment's binding weakens as in DFT's layers of it, or of one with the same two or more atoms other than H, and steeply beyond the densest, which a small cell can make too sharp for a large ligand. Any other, and NH3, is raised by the layer's spreading pressure times its van der Waals footprint, and if it's volatile by at most its binding. Any attraction in DFT's layers is left out, unless single atoms gather into islands. A gas with a calculated vapour pressure counts as volatile above 1e-4 Pa, a sharp switch that can itself start or stop the growth. Only this cycle's own layers lend their curves, so another cycle on this face may crowd the same fragment differently. A molecule that may lie on top of the layer takes almost no room, so one that evaporates slowly can pile up past a layer. A metal complex's saddle is raised as its reactants are, and any other by the mean of its two sides. There are no hydrogen bonds between unlike species, so NH3 and H2O are hindered too much. In 5678 of our rev-vdW-DF2 calculations of a fragment or a saddle in a layer of another, made after this rule was chosen, the mean rise was 0.52 eV, and 0.80 eV by this rule, whose mean error was 0.50 eV (77% of the rises' mean size). 40% of those layers were of O, CO, Cl or F, and 75% on pure metals. A full layer can jam, since a step's products need their whole size in it, which can give a false lack of growth. Growth can be very sensitive to those sizes: making one residue 7% smaller cut one cycle's a hundredfold, and giving fragments that differ only in H their own sizes, in place of one, moved some onsets by over 200 K, in several functionals alike. The model also assumes that H crowds only H, that bare metal atoms crowd only each other, that a co-reactant's own O, N, halogen, Si, B, Al or Zn species crowd only each other (but for O beside a halide or oxide precursor), and that all the rest crowd each other. In DFT's layers those groups do crowd each other. The assumption stands in for a real layer's defects and for reactions on top of it, so the groups' amounts can add up to more than a real face holds. One further run has a single group. Where a layer was calculated in two cells, and its lone fragment binds more strongly in the wider one than in the narrower, that gain is left out, as is any smaller repulsion. Here an adsorbed metal atom with two or more O and nothing else is crowded as those O are, since by its footprint it would take the place of a layer of O. DFT's few cells of such oxides among O crowd them less than that, so their escape may be underestimated."}, "checks_against_measurements": ["This model missed our pass mark against published processes (70% of each outcome right, and temperatures within 50 K, better than guessing their median and 75% in order). So did an earlier version, whose cases guided its changes. It ran at its own doses, on flat faces, and is fitted to no case, but wasn't built blind to any. Growth counted, self-limited or not, at any temperature that the paper tried, unless one foreign solid stayed favoured. The figures are rev-vdW-DF2's. Its new cases are too few for a pass. Of 6 processes that grew the metal, it grew it in 3, but all of those are just old cases with one more dose. In 6 that grew an oxide or a nitride, it grew no metal, but nothing else either. For 7 precursors, its temperatures of decomposition were a mean 219 K from the published ones (42% of the absolute temperature; +162 K with its sign), or 120 K (23%; +40 K) if their carbon can become graphite, against 85 K for guessing their median. Many of the published ones are only upper bounds, and one is disputed. On the old cases, which are no test of the changes, it grew the metal in 19 of the 24 that did (RPBE in 4, and rev-vdW-DF2 in 2 if every adsorbate crowds every other), and wrongly in 3 of the 11 that didn't. It was off by 78 K (16%; +58 K) in 18 lowest reported temperatures of growth, against 47 K for guessing, and by 267 K (50%; +255 K) in 8 of decomposition, or 126 K (24%; +37 K) with graphite, against 86 K. Temperatures outside 50 to 650 °C count as those ends, and without graphite 9 of the 15 precursors didn't decompose below 650 °C. Most of the processes that grew the metal burn the ligands of Ru, Rh or Ir, and none confirms the model's growth from a chloride, or of a silicide or an aluminide.", "The model also missed our pass mark on published processes for Co, Cu, Ni, Pt, W and four nitrides, with no silicide or aluminide among them. They were listed beforehand, but the model was then changed after runs on closely related cycles, and a few weren't calculated. In rev-vdW-DF2 it grew the metal in 13 of 15 that did (7 if every adsorbate crowds every other, and 4 in RPBE), though two of those were only a Cu precursor's own decomposition. The count stayed at 13 until more of nitrogen's steps were added, which made it 14, but that came after these results had been seen, so the gain is no test. It grew the metal in just 2 of 12 more that had been set aside as poorer tests. It grew a conducting nitride in 2 of 10 that did, and only from 450 °C. Of 28 that gave an oxide, another nitride or nothing, it wrongly grew the conductor in 11 (4 with that crowding), and nothing in 14. With O₂ or O₃ as the only co-reactant, all 12 processes of Co, Cu, Ni and W really gave oxides, but it gave the metal in 7. It was off by a mean 122 K (23% of the absolute temperature; +89 K with its sign) in 11 lowest reported temperatures of growth, most of all on the nitrides, against 79 K for guessing their median. In 11 temperatures of decomposition, many only bounds and none on Cu or Ni, it was off by 264 K (51%; +264 K), or 135 K (26%; +84 K) with graphite, against 66 K. Those figures count as 650 °C the 2 that didn't grow below that, and the 7 that didn't decompose (1 with graphite).", "Against the tabulated enthalpies of 26 whole reactions of 12 precursors (halides, carbonyls and RuO₄), for each molecule of precursor, the mean absolute error was 1.57 eV (47% of the mean size) in rev-vdW-DF2, 1.59 (47%) in r²SCAN+rVV10, 1.94 (57%) in optB88-vdW and 1.76 (52%) in RPBE. Every one was too far uphill in every method, so the methods' spread doesn't show this error. VASP repeated three of them in all but RPBE, and was a further 0.05 to 0.36 eV uphill (2% to 13% of the error). In rev-vdW-DF2, 93 differences between them of over 0.3 eV (5.1 on average) were 15% off, and 95% had the right sign. So rev-vdW-DF2 missed our pass mark (0.5 eV and 15%). For 3 that burn two precursors' ligands, the mean absolute error was 5.53 eV (8.9% of the mean size) in rev-vdW-DF2, 4.46 (7.1%) in r²SCAN+rVV10, 5.67 (9.1%) in optB88-vdW and 4.88 (7.8%) in RPBE. So rev-vdW-DF2 missed our pass mark (the same).", "Against 15 barriers of small molecules on Ru, Rh, Ir and NiAl, derived from measurements (three are those of functionals that match molecular beams, one of them RPBE), the mean absolute error was 0.41 eV (46% of the mean size) in rev-vdW-DF2, 0.50 (55%) in r²SCAN+rVV10, 0.35 (39%) in optB88-vdW and 0.16 (18%) in RPBE. On average rev-vdW-DF2 put the 7 from the gas 0.56 eV (77%) too low, the 5 splittings on the surface 0.29 eV (31%) too low and the 3 recombinations 0.28 eV (22%) too high. In rev-vdW-DF2, 29 differences between them of over 0.2 eV (0.87 on average) were 58% off, and 86% had the right sign. So rev-vdW-DF2 missed our pass mark (0.2 eV and 25%, with differences under 50% off and 85% right in sign). RPBE met it. Trends between faces are barely tested. No measured case had a halogen, a precursor or a large ligand, or was on Mo or a silicide.", "Against 9 binding energies of H, O and small molecules on Ru, Rh and Ir, derived from measurements, the mean absolute error was 0.33 eV (29% of the mean size) in rev-vdW-DF2, 0.49 (43%) in r²SCAN+rVV10, 0.33 (29%) in optB88-vdW and 0.29 (25%) in RPBE. In rev-vdW-DF2, all of them were too strong. RPBE's error is mostly that of NH₃ and two alkanes, which it binds too weakly or not at all. In rev-vdW-DF2, 7 differences between them of over 0.2 eV (0.61 on average) were 25% off, and 100% had the right sign. So rev-vdW-DF2 missed our pass mark (0.2 eV and 25%, with differences under 50% off and 85% right in sign). Trends between faces are barely tested. No measured case had a halogen, a precursor or a large ligand, or was on Mo or a compound."], "this_network": {"fragments": 133, "steps": {"with a saddle": 215, "with no saddle on their lowest proposed path": 4, "with an estimated top": 6}, "layers": 12}, "how_steps_are_given": "All are for the bare face, and count from reactants that lie apart, so crowding changes them. A rate is the constant times each reactant's coverage, and a landing's is for one site at its dose's pressure. The bonds and the prefactor are rev-vdW-DF2's, and the prefactor goes with the electronic barrier at 300 °C. The lists of fastest steps rank only scissions, chosen transfers and desorption, and not additions or most other reverse steps, which may be faster.", "cycle": {"simulation": "rev-vdW-DF2's at 275 °C", "outcome": "self-limited growth", "its last cycle's balance for each Ru atom, to two figures, without traces but with side reactions, which an endless supply of gas can make huge": "Ru(PhEt)(chd)(g) + 8.1e+06 O3(g) → Ru(s) + 0.63 C6H6(g) + 10 CO2(g) + 1.2e+07 O2(g) + 7 H2O(g)", "route": "One closed route along that cycle's net flows, for one unit of Ru. Others run beside it, so its net reaction needn't be the balance. On balance this route takes up no H2.", "net": {"reaction": "Ru(PhEt)(chd)(g) + 37/3 O3(g) → Ru(s) + 14 CO2(g) + 9 H2O(g)", "electronic energy, and free energy at 200, 300 and 400 °C with each gas at 1 bar, in eV": {"rev-vdW-DF2": [-93.01, -99.06, -100.43, -101.78], "r²SCAN+rVV10": [-98.3, -104.35, -105.72, -107.07], "optB88-vdW": [-93.66, -99.72, -101.09, -102.43], "RPBE": [-94.21, -100.26, -101.63, -102.98]}, "agreement": "The functionals agree on the sign at 300 °C, where they differ by up to 5.29 eV, or 5% of its mean size.", "by_other_methods": {"about": "Enthalpy at 298 K, partly from measurement. The gases and the solid's free atoms are in each method, in Gaussians, with rev-vdW-DF2's vibrations. The atoms condense by their elements' measured enthalpies of sublimation (CRC Handbook, 2000), and a compound forms from its elements in rev-vdW-DF2. It has no spin–orbit coupling, whose lowering of a heavy atom would put deposition further downhill. No rate or simulation uses it. Against the tabulated enthalpies of 12 reductions of gaseous halides and oxides by H₂, the mean absolute error was 0.46 eV (20% of the mean size) in ωB97M-V, 0.55 (23%) in ωB97M(2) and 0.35 (15%) in CCSD(T). So ωB97M-V missed our pass mark (0.5 eV and 15%). On the 26 reactions by which the slabs' methods were checked, the mean absolute error was 0.72 eV (21% of the mean size) in ωB97M-V, 0.85 (25%) in ωB97M(2) and 0.32 (9.4%) in CCSD(T). On the 3 that burn ligands, the mean absolute error was 1.68 eV (2.7% of the mean size) in ωB97M-V, 1.68 (2.7%) in ωB97M(2) and 0.32 (2.1%) in CCSD(T) (on the 1 that gave a value). No scored case had Rh or Ir.", "enthalpy_at_25_°C_eV": {"CCSD(T)": -100.49, "ωB97M-V": -103.65, "ωB97M(2)": -102.62}}}, "doses": [{"dose": "Ru(PhEt)(chd)", "sum": "Ru(PhEt)(chd)(g) → Ru(s) + CCHC(C)CHCCHC* + CCHCHCCHC* + 6 H2(g)", "steps": [{"step": "Ru(PhEt)(chd)(g) → Ru(PhEt)(chd)*", "rev-vdW-DF2": [-2.16, 0.0, 3.7, 3.6, 3.6], "r²SCAN+rVV10": [-2.58, 0.0, 3.7, 3.6, 3.6], "optB88-vdW": [-2.11, 0.0, 3.7, 3.6, 3.6], "RPBE": [-0.05, 0.0, -1.2, -1.2, -1.2]}, {"step": "Ru(PhEt)(chd)* → Ru(cyclo[CH2CHCHCHCHCH])(PhEt)* + H*", "note": "Its top is the highest of several saddles.", "rev-vdW-DF2": [-3.46, 0.0, 13.0, 13.1, 13.1], "r²SCAN+rVV10": [-3.8, 0.0, 13.0, 13.1, 13.1], "optB88-vdW": [-3.26, 0.0, 13.0, 13.1, 13.1], "RPBE": [-2.16, 0.42, 10.9, 11.3, 11.5], "bonds_at_the_saddle": "C–H 1.53 Å", "log10_prefactor": 13.1}, {"step": "Ru(cyclo[CH2CHCHCHCHCH])(PhEt)* → Ru(PhEt)* + cyclo[CH2CHCHCHCHCH]*", "rev-vdW-DF2": [-0.15, 0.26, 10.6, 11.0, 11.3], "r²SCAN+rVV10": [-0.13, 0.25, 10.6, 11.0, 11.3], "optB88-vdW": [-0.28, 0.29, 10.2, 10.7, 11.1], "RPBE": [-0.69, 0.37, 9.4, 10.0, 10.5], "bonds_at_the_saddle": "Ru–C 2.39 Å", "log10_prefactor": 13.3}, {"step": "Ru(PhEt)* → Ru(cyclo[C(CHCH3)CHCHCHCHCH])* + H*", "rev-vdW-DF2": [-0.84, 0.55, 8.3, 9.1, 9.7], "r²SCAN+rVV10": [-1.0, 0.56, 8.3, 9.0, 9.6], "optB88-vdW": [-0.62, 0.64, 7.4, 8.3, 9.0], "RPBE": [-0.03, 0.82, 5.5, 6.8, 7.7], "bonds_at_the_saddle": "C–H 1.55 Å", "log10_prefactor": 13.9}, {"step": "Ru(cyclo[C(CHCH3)CHCHCHCHCH])* → Ru* + cyclo[C(CHCH3)CHCHCHCHCH]*", "rev-vdW-DF2": [-0.2, 0.9, 2.9, 4.3], "r²SCAN+rVV10": [-0.17, 1.2, -0.1, 2.1, 3.7], "optB88-vdW": [-0.23, 1.08, 1.1, 3.1, 4.5], "RPBE": [-0.14, 1.24, -0.6, 1.7, 3.3], "bonds_at_the_saddle": "Ru–C 3.32 Å", "log10_prefactor": 12.6}, {"step": "cyclo[C(CHCH3)CHCHCHCHCH]* → cyclo[C(CHCH2)CHCHCHCHCH]* + H*", "rev-vdW-DF2": [-0.55, 0.36, 10.5, 10.9, 11.2], "r²SCAN+rVV10": [-0.67, 0.34, 10.7, 11.0, 11.3], "optB88-vdW": [-0.42, 0.51, 8.9, 9.6, 10.1], "RPBE": [-0.34, 0.54, 8.6, 9.4, 9.9], "bonds_at_the_saddle": "C–H 1.44 Å", "log10_prefactor": 14.1}, {"step": "cyclo[C(CHCH2)CHCHCHCHCH]* → cyclo[C(CHCH)CHCHCHCHCH]* + H*", "rev-vdW-DF2": [-0.22, 0.42, 9.8, 10.4, 10.8], "r²SCAN+rVV10": [-0.27, 0.43, 9.7, 10.3, 10.7], "optB88-vdW": [-0.16, 0.46, 9.3, 10.0, 10.5], "RPBE": [-0.16, 0.47, 9.3, 10.0, 10.4], "bonds_at_the_saddle": "C–H 1.63 Å", "log10_prefactor": 14.1}, {"step": "cyclo[C(CHCH)CHCHCHCHCH]* → cyclo[C(CHC)CHCHCHCHCH]* + H*", "rev-vdW-DF2": [-0.43, 0.38, 10.2, 10.7, 11.1], "r²SCAN+rVV10": [-0.52, 0.37, 10.3, 10.8, 11.2], "optB88-vdW": [-0.27, 0.48, 9.1, 9.8, 10.3], "RPBE": [-0.34, 0.47, 9.2, 9.9, 10.4], "bonds_at_the_saddle": "C–H 1.57 Å", "log10_prefactor": 14.0}, {"step": "cyclo[C(CHC)CHCHCHCHCH]* → cyclo[C(CHC)CHCCHCHCH]* + H*", "rev-vdW-DF2": [0.23, 0.83, 6.1, 7.4, 8.2], "r²SCAN+rVV10": [0.18, 0.85, 5.9, 7.2, 8.1], "optB88-vdW": [0.36, 0.96, 4.8, 6.3, 7.3], "RPBE": [0.39, 1.01, 4.3, 5.8, 6.9], "bonds_at_the_saddle": "C–H 1.64 Å", "log10_prefactor": 14.7}, {"step": "cyclo[C(CHC)CHCCHCHCH]* → cyclo[C(CHC)CCCHCHCH]* + H*", "rev-vdW-DF2": [-0.19, 0.62, 7.6, 8.6, 9.3], "r²SCAN+rVV10": [-0.26, 0.63, 7.5, 8.5, 9.3], "optB88-vdW": [-0.15, 0.65, 7.3, 8.4, 9.1], "RPBE": [-0.17, 0.65, 7.3, 8.4, 9.1], "bonds_at_the_saddle": "C–H 1.53 Å", "log10_prefactor": 14.1}, {"step": "cyclo[C(CHC)CCCHCHCH]* → CCHCHCHC(C)CHC*", "rev-vdW-DF2": [-0.38, 1.23, 0.9, 3.1, 4.7], "r²SCAN+rVV10": [-0.47, 1.34, -0.3, 2.2, 3.9], "optB88-vdW": [-0.25, 1.09, 2.3, 4.3, 5.7], "RPBE": [-0.36, 0.73, 6.2, 7.5, 8.5], "bonds_at_the_saddle": "C–C 2.37 Å", "log10_prefactor": 13.9}, {"step": "CCHCHCHC(C)CHC* → CCHC(C)CHCCHC* + H*", "rev-vdW-DF2": [-0.43, 0.83, 5.9, 7.2, 8.1], "r²SCAN+rVV10": [-0.49, 0.88, 5.4, 6.8, 7.8], "optB88-vdW": [-0.35, 0.95, 4.6, 6.1, 7.2], "RPBE": [-0.38, 0.92, 4.9, 6.4, 7.5], "bonds_at_the_saddle": "C–H 1.53 Å", "log10_prefactor": 14.5}, {"step": "cyclo[CH2CHCHCHCHCH]* → C6H6* + H*", "rev-vdW-DF2": [-0.8, 0.26, 10.2, 10.6, 10.9], "r²SCAN+rVV10": [-0.92, 0.22, 10.6, 10.9, 11.1], "optB88-vdW": [-0.66, 0.37, 9.1, 9.7, 10.1], "RPBE": [-0.6, 0.42, 8.5, 9.2, 9.6], "bonds_at_the_saddle": "C–H 1.16 Å", "log10_prefactor": 12.9}, {"step": "C6H6* → cyclo[CCHCHCHCHCH]* + H*", "rev-vdW-DF2": [-0.06, 0.57, 8.3, 9.2, 9.8], "r²SCAN+rVV10": [-0.11, 0.6, 8.0, 8.9, 9.6], "optB88-vdW": [-0.01, 0.61, 7.9, 8.8, 9.5], "RPBE": [-0.03, 0.61, 8.0, 8.9, 9.5], "bonds_at_the_saddle": "C–H 1.63 Å", "log10_prefactor": 14.2}, {"step": "cyclo[CCHCHCHCHCH]* → cyclo[CCCHCHCHCH]* + H*", "rev-vdW-DF2": [-0.23, 0.48, 9.3, 10.0, 10.5], "r²SCAN+rVV10": [-0.28, 0.5, 9.0, 9.8, 10.3], "optB88-vdW": [-0.19, 0.51, 9.0, 9.8, 10.3], "RPBE": [-0.21, 0.5, 9.1, 9.8, 10.4], "bonds_at_the_saddle": "C–H 1.63 Å", "log10_prefactor": 14.2}, {"step": "cyclo[CCCHCHCHCH]* → CCHCHCHCHC*", "rev-vdW-DF2": [-0.62, 1.28, 0.5, 2.8, 4.4], "r²SCAN+rVV10": [-0.77, 1.32, 0.1, 2.5, 4.1], "optB88-vdW": [-0.43, 1.34, -0.1, 2.3, 4.0], "RPBE": [-0.54, 1.31, 0.2, 2.6, 4.2], "bonds_at_the_saddle": "C–C 1.86 Å", "log10_prefactor": 14.1}, {"step": "CCHCHCHCHC* → CCHCHCCHC* + H*", "rev-vdW-DF2": [-0.48, 0.25, 11.5, 11.8, 12.0], "r²SCAN+rVV10": [-0.53, 0.26, 11.4, 11.7, 12.0], "optB88-vdW": [-0.44, 0.28, 11.1, 11.5, 11.8], "RPBE": [-0.46, 0.27, 11.3, 11.7, 11.9], "bonds_at_the_saddle": "C–H 1.56 Å", "log10_prefactor": 14.0}, {"step": "2 H* → H2*, with no saddle by assumption", "times": "6", "note": "Many starts of H2* fell apart as they relaxed on the learned potential PET-MAD, so the simulation lets it split and rejoin with no saddle, beside any path that has one. DFT didn't test that.", "reaction_energy_eV": {"rev-vdW-DF2": 0.81, "r²SCAN+rVV10": 0.92, "optB88-vdW": 0.74, "RPBE": 0.74}}, {"step": "H2* → H2(g)", "times": "6", "rev-vdW-DF2": [0.53, 0.53, 9.0, 9.9, 10.5], "r²SCAN+rVV10": [0.68, 0.68, 7.4, 8.6, 9.4], "optB88-vdW": [0.47, 0.47, 9.6, 10.4, 10.9], "RPBE": [0.32, 0.32, 11.3, 11.8, 12.1], "log10_prefactor": 14.6}, {"step": "Ru* → Ru(s)", "reaction_energy_eV": {"rev-vdW-DF2": -0.82, "r²SCAN+rVV10": -0.86, "optB88-vdW": -0.75, "RPBE": -0.7}}]}, {"dose": "O3", "sum": "CCHC(C)CHCCHC* + CCHCHCCHC* + 37/3 O3(g) → 14 CO2(g) + 3 H2O(g) + 6 O*", "steps": [{"step": "CCHC(C)CHCCHC* → CCHC(C)CHC* + CHC*", "rev-vdW-DF2": [-0.15, 0.94, 4.0, 5.7, 6.9], "r²SCAN+rVV10": [-0.25, 0.93, 4.1, 5.7, 6.9], "optB88-vdW": [-0.07, 1.0, 3.3, 5.1, 6.4], "RPBE": [-0.14, 1.03, 3.0, 4.9, 6.2], "bonds_at_the_saddle": "C–C 1.93 Å", "log10_prefactor": 13.9}, {"step": "CCHCHCCHC* → CHCCHCHC* + C*", "rev-vdW-DF2": [-0.06, 1.31, -0.1, 2.3, 4.0], "r²SCAN+rVV10": [-0.14, 1.35, -0.5, 2.0, 3.7], "optB88-vdW": [0.0, 1.32, -0.2, 2.2, 3.9], "RPBE": [-0.02, 1.3, 0.0, 2.4, 4.1], "bonds_at_the_saddle": "C–C 1.96 Å", "log10_prefactor": 13.9}, {"step": "CHCCHCHC* → CCHCHC* + CH*", "rev-vdW-DF2": [-1.01, 0.57, 7.2, 8.2, 9.0], "r²SCAN+rVV10": [-1.15, 0.56, 7.3, 8.3, 9.0], "optB88-vdW": [-0.9, 0.65, 6.3, 7.5, 8.3], "RPBE": [-0.92, 0.62, 6.7, 7.8, 8.5], "bonds_at_the_saddle": "C–C 1.89 Å", "log10_prefactor": 13.2}, {"step": "CCHCHC* → 2 CHC*", "rev-vdW-DF2": [0.2, 1.47, -1.1, 1.5, 3.4], "r²SCAN+rVV10": [0.11, 1.52, -1.6, 1.1, 3.0], "optB88-vdW": [0.28, 1.5, -1.4, 1.2, 3.1], "RPBE": [0.21, 1.53, -1.7, 1.0, 2.9], "bonds_at_the_saddle": "C–C 2.02 Å", "log10_prefactor": 14.5}, {"step": "O3(g) → 3 O*", "times": "37/3", "note": "No minimum was found for O3*, whose pieces stand for it.", "rev-vdW-DF2": [-10.74, 0.0, 5.1, 5.0, 5.0], "r²SCAN+rVV10": [-11.52, 0.0, 5.1, 5.0, 5.0], "optB88-vdW": [-10.78, 0.0, 5.1, 5.0, 5.0], "RPBE": [-9.54, 0.0, 5.1, 5.0, 5.0]}, {"step": "CCHC(C)CHC* + O* → CCHC(C)CH(C)O*", "rev-vdW-DF2": [1.68, 1.92, -7.4, -3.8, -1.3], "r²SCAN+rVV10": [1.8, 2.1, -9.3, -5.4, -2.7], "optB88-vdW": [1.68, 1.91, -7.2, -3.7, -1.2], "RPBE": [1.71, 1.96, -7.8, -4.2, -1.6], "bonds_at_the_saddle": "C–O 1.86 Å", "log10_prefactor": 13.1}, {"step": "CCHC(C)CH(C)O* → CCHC(C)CHO* + C*", "rev-vdW-DF2": [-1.04, 0.5, 8.4, 9.3, 9.9], "r²SCAN+rVV10": [-1.2, 0.5, 8.4, 9.3, 9.9], "optB88-vdW": [-1.08, 0.47, 8.7, 9.5, 10.1], "RPBE": [-1.21, 0.44, 9.0, 9.8, 10.4], "bonds_at_the_saddle": "C–C 2.01 Å", "log10_prefactor": 13.7}, {"step": "CCHC(C)CHO* → CCHC(C)CO* + H*", "rev-vdW-DF2": [0.07, 0.78, 6.7, 7.9, 8.7], "r²SCAN+rVV10": [0.04, 0.79, 6.6, 7.8, 8.6], "optB88-vdW": [0.19, 0.91, 5.3, 6.8, 7.7], "RPBE": [0.06, 0.93, 5.1, 6.5, 7.6], "bonds_at_the_saddle": "C–H 1.60 Å", "log10_prefactor": 14.7}, {"step": "CCHC(C)CO* → CCHCC* + CO*", "rev-vdW-DF2": [-0.64, 0.56, 8.1, 9.1, 9.8], "r²SCAN+rVV10": [-0.75, 0.56, 8.0, 9.0, 9.7], "optB88-vdW": [-0.61, 0.51, 8.6, 9.5, 10.1], "RPBE": [-0.61, 0.52, 8.5, 9.4, 10.1], "bonds_at_the_saddle": "C–C 2.12 Å", "log10_prefactor": 14.0}, {"step": "CCHCC* + O* → CCHC(C)O*", "rev-vdW-DF2": [0.5, 1.64, -4.3, -1.3, 0.9], "r²SCAN+rVV10": [0.61, 1.81, -6.1, -2.7, -0.4], "optB88-vdW": [0.47, 1.64, -4.3, -1.2, 0.9], "RPBE": [0.21, 1.72, -5.1, -1.9, 0.3], "bonds_at_the_saddle": "C–O 2.01 Å", "log10_prefactor": 13.2}, {"step": "CCHC(C)O* → CCO* + CHC*", "rev-vdW-DF2": [-0.35, 0.76, 6.0, 7.4, 8.3], "r²SCAN+rVV10": [-0.42, 0.8, 5.6, 7.0, 8.0], "optB88-vdW": [-0.35, 0.75, 6.0, 7.4, 8.3], "RPBE": [-0.38, 0.81, 5.4, 6.9, 7.9], "bonds_at_the_saddle": "C–C 2.05 Å", "log10_prefactor": 14.0}, {"step": "CCO* → CO* + C*", "rev-vdW-DF2": [-0.98, 0.49, 8.1, 8.9, 9.5], "r²SCAN+rVV10": [-1.14, 0.44, 8.6, 9.3, 9.8], "optB88-vdW": [-0.84, 0.61, 6.8, 7.8, 8.6], "RPBE": [-0.78, 0.59, 7.0, 8.0, 8.7], "bonds_at_the_saddle": "C–C 1.67 Å", "log10_prefactor": 13.2}, {"step": "CHC* + O* → CHCO*", "times": "4", "rev-vdW-DF2": [0.94, 1.72, -5.5, -2.3, -0.1], "r²SCAN+rVV10": [0.98, 1.86, -7.0, -3.6, -1.1], "optB88-vdW": [0.91, 1.64, -4.6, -1.6, 0.6], "RPBE": [0.93, 1.72, -5.6, -2.4, -0.1], "bonds_at_the_saddle": "C–O 1.89 Å", "log10_prefactor": 12.8}, {"step": "CHCO* → CO* + CH*", "times": "4", "rev-vdW-DF2": [-1.21, 0.44, 8.9, 9.8, 10.3], "r²SCAN+rVV10": [-1.23, 0.53, 8.0, 9.0, 9.6], "optB88-vdW": [-1.2, 0.41, 9.2, 10.0, 10.5], "RPBE": [-1.37, 0.18, 11.7, 12.1, 12.3], "bonds_at_the_saddle": "C–C 1.73 Å", "log10_prefactor": 13.6}, {"step": "CH* + O* → HCO*", "times": "5", "rev-vdW-DF2": [1.33, 1.9, -7.3, -3.7, -1.2], "r²SCAN+rVV10": [1.44, 2.04, -8.8, -5.0, -2.3], "optB88-vdW": [1.26, 1.81, -6.4, -3.0, -0.6], "RPBE": [1.3, 1.89, -7.3, -3.7, -1.2], "bonds_at_the_saddle": "C–O 1.90 Å", "log10_prefactor": 12.9}, {"step": "HCO* → CO* + H*", "times": "5", "rev-vdW-DF2": [-0.67, 0.53, 9.0, 9.8, 10.4], "r²SCAN+rVV10": [-0.71, 0.48, 9.5, 10.3, 10.8], "optB88-vdW": [-0.6, 0.59, 8.3, 9.2, 9.9], "RPBE": [-0.81, 0.52, 9.1, 9.9, 10.5], "bonds_at_the_saddle": "C–H 1.49 Å", "log10_prefactor": 14.5}, {"step": "C* + O* → CO*", "times": "3", "rev-vdW-DF2": [0.78, 2.29, -10.9, -6.7, -3.7], "r²SCAN+rVV10": [0.95, 2.45, -12.6, -8.1, -4.9], "optB88-vdW": [0.69, 2.28, -10.8, -6.6, -3.6], "RPBE": [0.52, 2.25, -10.5, -6.4, -3.4], "bonds_at_the_saddle": "C–O 1.76 Å", "log10_prefactor": 13.4}, {"step": "CO* + O* → CO2*", "times": "14", "rev-vdW-DF2": [1.28, 1.52, -3.3, -0.5, 1.5], "r²SCAN+rVV10": [1.24, 1.58, -4.0, -1.0, 1.0], "optB88-vdW": [1.27, 1.46, -2.7, 0.1, 2.0], "RPBE": [1.4, 1.51, -3.2, -0.4, 1.6], "bonds_at_the_saddle": "C–O 1.68 Å", "log10_prefactor": 12.9}, {"step": "CO2* → CO2(g)", "times": "14", "rev-vdW-DF2": [0.86, 0.86, 7.4, 9.0, 10.1], "r²SCAN+rVV10": [1.14, 1.14, 4.4, 6.5, 8.0], "optB88-vdW": [0.79, 0.79, 8.1, 9.6, 10.6], "RPBE": [-0.15, 0.0, 13.0, 13.1, 13.1], "log10_prefactor": 16.5}, {"step": "H* + O* → OH*", "times": "6", "rev-vdW-DF2": [0.59, 1.33, -0.3, 2.1, 3.8], "r²SCAN+rVV10": [0.61, 1.43, -1.4, 1.2, 3.0], "optB88-vdW": [0.55, 1.32, -0.2, 2.1, 3.8], "RPBE": [0.6, 1.34, -0.4, 2.0, 3.7], "bonds_at_the_saddle": "O–H 1.35 Å", "log10_prefactor": 13.8}, {"step": "2 OH* → H2O* + O*", "times": "3", "rev-vdW-DF2": [0.23, 0.61, 6.4, 7.5, 8.3], "r²SCAN+rVV10": [0.36, 0.72, 5.2, 6.5, 7.4], "optB88-vdW": [0.21, 0.56, 6.9, 7.9, 8.6], "RPBE": [-0.07, 0.46, 8.0, 8.8, 9.4], "bonds_at_the_saddle": "O–H 1.05 Å, H–O 1.48 Å", "log10_prefactor": 12.8}, {"step": "H2O* → H2O(g)", "times": "3", "rev-vdW-DF2": [0.65, 0.65, 8.6, 9.6, 10.3], "r²SCAN+rVV10": [0.78, 0.78, 7.3, 8.5, 9.4], "optB88-vdW": [0.66, 0.66, 8.5, 9.6, 10.2], "RPBE": [0.26, 0.26, 12.8, 13.1, 13.1], "log10_prefactor": 15.4}]}, {"dose": "H2", "sum": "6 H2(g) + 6 O* → 6 H2O(g)", "steps": [{"step": "H2(g) → H2*", "times": "6", "rev-vdW-DF2": [-0.53, 0.0, 5.8, 5.7, 5.7], "r²SCAN+rVV10": [-0.68, 0.0, 5.8, 5.7, 5.7], "optB88-vdW": [-0.47, 0.0, 5.8, 5.7, 5.7], "RPBE": [-0.32, 0.0, 5.8, 5.7, 5.7]}, {"step": "H2* → 2 H*, with no saddle by assumption", "times": "6", "note": "Many starts of H2* fell apart as they relaxed on the learned potential PET-MAD, so the simulation lets it split and rejoin with no saddle, beside any path that has one. DFT didn't test that.", "reaction_energy_eV": {"rev-vdW-DF2": -0.81, "r²SCAN+rVV10": -0.92, "optB88-vdW": -0.74, "RPBE": -0.74}}, {"step": "H* + O* → OH*", "times": "12", "values": "as above"}, {"step": "2 OH* → H2O* + O*", "times": "6", "values": "as above"}, {"step": "H2O* → H2O(g)", "times": "6", "values": "as above"}]}]}, "competing_reactions": {"fastest_steps_of_each_reactant_and_ligand": {"Ru(PhEt)(chd)*": [{"step": "Ru(PhEt)(chd)* → Ru(cyclo[CH2CHCHCHCHCH])(PhEt)* + H*", "values": "as above"}, {"step": "Ru(PhEt)(chd)* → Ru(cyclo[C(CHCH3)CHCHCHCHCH])(chd)* + H*", "rev-vdW-DF2": [-3.48, 0.44, 10.0, 10.6, 11.0], "r²SCAN+rVV10": [-3.83, 0.34, 11.1, 11.5, 11.7], "optB88-vdW": [-3.29, 0.6, 8.4, 9.2, 9.8], "RPBE": [-2.03, 0.86, 5.6, 6.9, 7.9], "bonds_at_the_saddle": "C–H 1.45 Å", "log10_prefactor": 14.5}, {"step": "Ru(PhEt)(chd)* → Ru(chd)* + PhEt*", "note": "Its top isn't a converged saddle, but is held where a learned potential's was.", "rev-vdW-DF2": [-3.18, 0.84, 5.0, 6.4, 7.4], "r²SCAN+rVV10": [-3.48, 0.85, 4.9, 6.3, 7.3], "optB88-vdW": [-3.05, 0.8, 5.4, 6.8, 7.7], "RPBE": [-2.04, 1.13, 1.9, 3.8, 5.2], "log10_prefactor": 13.8}, {"step": "Ru(PhEt)(chd)* → Ru(PhEt)(chd)(g)", "rev-vdW-DF2": [2.16, 2.16, -4.6, -0.6, 2.1], "r²SCAN+rVV10": [2.58, 2.58, -9.0, -4.3, -1.0], "optB88-vdW": [2.11, 2.11, -4.0, -0.2, 2.5], "RPBE": [0.05, 0.05, 13.0, 13.1, 13.1], "log10_prefactor": 18.4}], "H2*": [{"step": "H2* → 2 H*", "rev-vdW-DF2": [-0.81, 0.03, 13.0, 13.1, 13.1], "r²SCAN+rVV10": [-0.92, 0.02, 13.0, 13.1, 13.1], "optB88-vdW": [-0.74, 0.05, 12.9, 12.9, 12.9], "RPBE": [-0.74, 0.04, 13.0, 13.0, 13.0], "bonds_at_the_saddle": "H–H 1.07 Å", "log10_prefactor": 13.3}, {"step": "H2* → H2(g)", "values": "as above"}], "PhEt*": [{"step": "PhEt* → cyclo[C(CHCH3)CHCHCHCHCH]* + H*", "rev-vdW-DF2": [-0.63, 0.11, 12.7, 12.8, 12.8], "r²SCAN+rVV10": [-0.69, 0.09, 12.9, 13.0, 13.0], "optB88-vdW": [-0.63, 0.17, 12.0, 12.2, 12.4], "RPBE": [-0.51, 0.22, 11.6, 11.8, 12.0], "bonds_at_the_saddle": "C–H 1.44 Å", "log10_prefactor": 13.7}, {"step": "PhEt* + O* → cyclo[C(CHCH3)CHCHCHCHCH]* + OH*", "rev-vdW-DF2": [-0.04, 1.3, 0.7, 2.9, 4.5], "r²SCAN+rVV10": [-0.09, 1.34, 0.2, 2.5, 4.1], "optB88-vdW": [-0.08, 1.32, 0.4, 2.7, 4.3], "RPBE": [0.09, 1.43, -0.7, 1.7, 3.5], "bonds_at_the_saddle": "C–H 1.48 Å, H–O 1.28 Å", "log10_prefactor": 14.3}, {"step": "PhEt* → PhEt(g)", "rev-vdW-DF2": [2.81, 2.81, -11.5, -6.2, -2.5], "r²SCAN+rVV10": [3.26, 3.26, -16.3, -10.2, -5.9], "optB88-vdW": [2.56, 2.56, -8.8, -4.0, -0.6], "RPBE": [0.59, 0.59, 12.1, 13.1, 13.1], "log10_prefactor": 18.5}], "chd*": [{"step": "chd* → cyclo[CH2CHCHCHCHCH]* + H*", "rev-vdW-DF2": [-0.67, 0.0, 13.0, 13.1, 13.1], "r²SCAN+rVV10": [-0.71, 0.03, 13.0, 13.1, 13.1], "optB88-vdW": [-0.68, 0.0, 13.0, 13.1, 13.1], "RPBE": [-0.65, 0.0, 13.0, 13.1, 13.1], "bonds_at_the_saddle": "C–H 1.39 Å", "log10_prefactor": 13.1}, {"step": "chd* → chd(g)", "rev-vdW-DF2": [2.73, 2.73, -10.9, -5.7, -2.2], "r²SCAN+rVV10": [3.18, 3.18, -15.7, -9.7, -5.5], "optB88-vdW": [2.5, 2.5, -8.4, -3.7, -0.4], "RPBE": [0.89, 0.89, 8.7, 10.4, 11.6], "log10_prefactor": 18.3}]}, "the_precursor_alone": {"gases_given_off_less_taken_up_per_nm2": {"H2(g)": 9.4, "Ru(PhEt)(chd)(g)": -1.8, "C6H6(g)": 0.75, "cyclo[C(CHCH2)CHCHCHCHCH](g)": 0.19}, "left_on_each_nm2": {"CCHCHC*": 1.4, "CCHC(C)CHCCHC*": 1.2, "CCHC(C)CHC*": 0.6}, "one_of_its_routes": "Ru(PhEt)(chd)(g) → Ru(s) + C6H6(g) + CCHC(C)CHCCHC* + 9/2 H2(g)", "steps": [{"step": "Ru(PhEt)(chd)(g) → Ru(PhEt)(chd)*", "values": "as above"}, {"step": "Ru(PhEt)(chd)* → Ru(cyclo[CH2CHCHCHCHCH])(PhEt)* + H*", "values": "as above"}, {"step": "Ru(cyclo[CH2CHCHCHCHCH])(PhEt)* → Ru(PhEt)* + cyclo[CH2CHCHCHCHCH]*", "values": "as above"}, {"step": "Ru(PhEt)* → Ru(cyclo[C(CHCH3)CHCHCHCHCH])* + H*", "values": "as above"}, {"step": "Ru(cyclo[C(CHCH3)CHCHCHCHCH])* → Ru* + cyclo[C(CHCH3)CHCHCHCHCH]*", "values": "as above"}, {"step": "cyclo[C(CHCH3)CHCHCHCHCH]* → cyclo[C(CHCH2)CHCHCHCHCH]* + H*", "values": "as above"}, {"step": "cyclo[C(CHCH2)CHCHCHCHCH]* → cyclo[C(CHCH)CHCHCHCHCH]* + H*", "values": "as above"}, {"step": "cyclo[C(CHCH)CHCHCHCHCH]* → cyclo[C(CHC)CHCHCHCHCH]* + H*", "values": "as above"}, {"step": "cyclo[C(CHC)CHCHCHCHCH]* → cyclo[C(CHC)CHCCHCHCH]* + H*", "values": "as above"}, {"step": "cyclo[C(CHC)CHCCHCHCH]* → cyclo[C(CHC)CCCHCHCH]* + H*", "values": "as above"}, {"step": "cyclo[C(CHC)CCCHCHCH]* → CCHCHCHC(C)CHC*", "values": "as above"}, {"step": "CCHCHCHC(C)CHC* → CCHC(C)CHCCHC* + H*", "values": "as above"}, {"step": "cyclo[CH2CHCHCHCHCH]* → C6H6* + H*", "values": "as above"}, {"step": "C6H6* → C6H6(g)", "rev-vdW-DF2": [2.67, 2.67, -11.5, -6.5, -3.0], "r²SCAN+rVV10": [3.08, 3.08, -15.8, -10.0, -6.0], "optB88-vdW": [2.39, 2.39, -8.5, -4.0, -0.9], "RPBE": [0.83, 0.83, 8.2, 9.7, 10.8], "log10_prefactor": 17.0}, {"step": "2 H* → H2*, with no saddle by assumption", "times": "9/2", "values": "as above"}, {"step": "H2* → H2(g)", "times": "9/2", "values": "as above"}, {"step": "Ru* → Ru(s)", "values": "as above"}]}, "by_thermodynamics": {"about": "Each reactant's most favourable overall reaction by itself or with the film, whatever its rate, among the calculated solids and this network's gases, by rev-vdW-DF2's free energy at 300 °C.", "Ru(PhEt)(chd)": {"reaction": "Ru(PhEt)(chd)(g) → Ru(s) + 19/2 C(s) + 9/2 CH4(g)", "electronic energy, and free energy at 200, 300 and 400 °C with each gas at 1 bar, in eV": {"rev-vdW-DF2": [-5.49, -7.85, -8.28, -8.7], "r²SCAN+rVV10": [-5.65, -8.01, -8.45, -8.86], "optB88-vdW": [-5.65, -8.01, -8.45, -8.86], "RPBE": [-4.7, -7.06, -7.49, -7.91]}, "agreement": "The functionals agree on the sign at 300 °C, where they differ by up to 0.96 eV, or 12% of its mean size."}, "O3": {"reaction": "3/2 Ru(s) + O3(g) → 3/2 RuO2(s)", "electronic energy, and free energy at 200, 300 and 400 °C with each gas at 1 bar, in eV": {"rev-vdW-DF2": [-6.59, -5.51, -5.3, -5.09], "r²SCAN+rVV10": [-7.4, -6.32, -6.11, -5.9], "optB88-vdW": [-7.05, -5.96, -5.75, -5.54], "RPBE": [-5.23, -4.15, -3.94, -3.73]}, "agreement": "The functionals agree on the sign at 300 °C, where they differ by up to 2.17 eV, or 41% of its mean size."}, "H2": "none"}, "decomposition_in_the_gas": {"method": "Single points in Gaussian bases in our DFT code, on PBE0-D3(BJ) structures, for the single steps that a search with the learned potential OrbMol-v2 found likeliest. Saddles have transition-state theory's rates, and bonds that break without one a ceiling, from rejoining at every collision. The rates are for 10 Pa of the vapour in 100 Pa of N2, and are forward ones alone, so less is lost where the products rejoin. Surfaces, chains and routes of several steps aren't counted, and can be far faster. Against 5 measured rates of silanes' and aluminium alkyls' eliminations at high pressure, the rates were off by a mean factor of 18.1 in ωB97M-V, 19.8 in PBE0-D3(BJ) and 86.0 in r²SCAN-D4. As free-energy barriers, in ωB97M-V, 8 differences between them of over 0.2 eV (0.68 on average) were 29% off, and 100% had the right sign. So ωB97M-V missed our pass mark (tenfold, with differences under 50% off and 85% right in sign). No transition metal's rate was checked, nor the slowing at low pressure. These rates aren't in the simulation.", "Ru(PhEt)(chd)": {"fastest_at_400_°C": "Ru(PhEt)(chd) → Ru(chd) + PhEt", "doubts": ["A cyclic diene can pass its hydrogens to the metal and on to another ligand, or lose them as H2, in several steps, which the total lacks.", "Some of these results are doubtful; see the notes after them."], "log10 of a ceiling on the calculated channels' forward rate per second at 200, 300 and 400 °C": {"ωB97M-V": [-13.6, -7.7, -3.6], "PBE0-D3(BJ)": [-13.3, -7.5, -3.4], "r²SCAN-D4": [-14.1, -8.2, -4.0], "ωB97M(2)": [-19.7, -12.7, -7.9], "CCSD(T)": [-17.2, -10.7, -6.1]}, "notes_on_the_results": {"doubts": ["ωB97M-V's energy of Ru(PhEt)(chd) → Ru(chd) + PhEt is 33 kJ/mol below CCSD(T)'s 346 (both electronic), so the main value is unsure.", "The energy of Ru(PhEt)(chd) → Ru(chd) + PhEt by ωB97M(2) lies 50 kJ/mol outside the other functionals' 311 to 319 (all electronic). Either side may be wrong."]}}, "O3": {"fastest_at_400_°C": "O3 → O2 + O", "log10 of a ceiling on the calculated channels' forward rate per second at 200, 300 and 400 °C": {"ωB97M-V": [0.5, 1.8, 2.7], "PBE0-D3(BJ)": [0.5, 1.8, 2.7], "r²SCAN-D4": [-1.4, 0.2, 1.4], "ωB97M(2)": [0.3, 1.6, 2.5], "CCSD(T)": [-1.6, 0.1, 1.3]}}, "H2": {"fastest_at_400_°C": "H2 → 2 H", "log10 of a ceiling on the calculated channels' forward rate per second at 200, 300 and 400 °C": {"ωB97M-V": [-39.8, -31.6, -25.8], "PBE0-D3(BJ)": [-38.0, -30.1, -24.5], "r²SCAN-D4": [-39.4, -31.3, -25.6], "ωB97M(2)": [-39.8, -31.6, -25.8], "CCSD(T)": [-40.2, -31.9, -26.1]}}}}, "simulated_growth": {"about": "Simulated every 25 °C. Growth is the metal's atoms a nm² in the last cycle, and counts from 0.15. It's unlimited, as in chemical vapour deposition, if it's over 30 or if a dose of the precursor by itself still deposits over a quarter as much after 200 to 1,900 s of it, on the shared steps, which lack any traps or routes that this cycle's add. That deposit may then still be changing, by tenfold or more. What one reactant deposits otherwise is named at about that share, and etching is a net loss of the metal. Such rates assume an endless supply of gas. Self-limited growth needn't be saturated, since the cycle may clear the residues that stop a reactant by itself. A window is where growth is self-limited, the metal's share of the deposit is within 9 at.% of the film's, the precursor doesn't go on depositing with its residues, and no foreign solid is named. One is named only if it's favoured at the end of every dose (in unlimited growth, of the precursor's), among the elements and the incomplete set of compounds, nearly all binary, that were calculated. The face also has to hold over one atom a nm² of each of its foreign elements, even if only in whole ligands, so a solid may be favoured within a window too. Of several, the one that gains most for each of its atoms is named, though another may be more stable. Where the cycles swing, and no solid passes that test in all of them, one that passes it in over half of them is named. Wherever growth passed those tests as self-limited, up to five cycles were also run with the precursor's dose 100 times as long, and likewise with that of any co-reactant with Al or Zn. The precursor's part of a deposit is its metal, and that co-reactant's is all the rest. Unless that part was then under 4.5 atoms a nm², or under 7.5 times the usual growth, whole runs followed with the dose 10 and 100 times as long, and one that swings gives its mean. A rise from one length to the next is steep if each usual dose's length adds over 0.15 atoms a nm², and over a quarter of the usual growth. Growth doesn't count as self-limited where that part passes 45 atoms a nm² (80 for the precursor on a metal, with a co-reactant of Si or B, or with one of Al or Zn where the precursor alone deposits under 0.15) with or after a steep rise, even if it then levels off. Where the hundredfold dose gave under 45, but over 13.5 and over 22.5 times the usual growth, a dose 1,000 times as long was run too, which counts only if its own rise is steep. All those runs start from the clean face, which a longer dose can poison sooner, so a rise can be missed. All four functionals put every checked deposition from a halide, a carbonyl or RuO4 too far uphill, by about half of its enthalpy's mean size, so a lack of growth, or etching, may be false even where they agree.", "doubt": "The precursor's carbon has no sink in the model's main runs, so any that stays shuts the face, and limits the growth by assumption. A lack of deposition by the precursor alone, or a window's upper end, is therefore no sign that it's stable. Only bare C atoms and chains become graphite, so any other fragments can jam the face, and delay that by over 100 K. RuO3 leaves as fast as its vapour pressure in the model allows at 650 °C in r²SCAN+rVV10. That rate is an upper bound, and the pressure can be several powers of ten off, so any etching, onset or end of growth there is unsure. Near or below the simulated amounts of O*, DFT's layers rebuild the face or react, so their saturation is unsure, and a real face may go on reacting. Whether rev-vdW-DF2 has a window rests on which adsorbates are assumed to crowd each other.", "rev-vdW-DF2": {"outcomes": {"50 to 100 °C": "no growth of Ru", "125 to 625 °C": "self-limited growth", "650 °C": "etching"}, "°C": [100, 150, 200, 250, 300], "Ru from the precursor alone, with no sink for its carbon": [0, 0, 0, 0, 0, 0.019], "Ru from the precursor alone, if its residues can form solids, and its carbon graphite, with no barrier": [0, 0, 0.0091], "C left in broken ligands by its first dose": [17], "at_100_°C_where_the_cycles_give_no_growth": {"left_on_each_nm2": {"O*": 5.3, "H*": 4.4, "C*": 0.094}, "most_limiting_step": "cyclo[C(CHC)CCCHCHCH]* → CCHCHCHC(C)CHC*, in the dose and purge of O3. Its barrier on the bare face is 1.23 eV. Made ten times faster both ways, it raises the growth a few cycles later from 0.15 to 0.71, the most of 36 tried that pile up no residue. Over the last 20 of 200 more cycles the mean growth is 0.71 with that haste, and 0.15 without."}}, "r²SCAN+rVV10": {"outcomes": {"50 to 125 °C": "no growth of Ru", "150 to 650 °C": "self-limited growth"}, "°C": [100, 150, 200, 250, 300], "Ru in a cycle": [0, 2.4], "Ru from the precursor alone, with no sink for its carbon": [0.0054, 0, 0, 0, 0, 0, 0], "Ru from the precursor alone, if its residues can form solids, and its carbon graphite, with no barrier": [0.0054, 0, 0, 0, 0.013, 0.024], "at_125_°C_where_the_cycles_give_no_growth": {"left_on_each_nm2": {"H*": 8.3, "O*": 4.6}, "most_limiting_step": "cyclo[C(CHC)CCCHCHCH]* → CCHCHCHC(C)CHC*, in the dose and purge of O3. Its barrier on the bare face is 1.34 eV. Made ten times faster both ways, it raises the growth a few cycles later from 0.07 to 0.5, the most of 35 tried that pile up no residue. Over the last 20 of 200 more cycles the mean growth is 0.5 with that haste, and 0.07 without."}}, "optB88-vdW": {"outcomes": {"50 °C": "growth; the deposit rises steeply with a longer dose of Ru(PhEt)(chd), to several layers", "75 to 350 °C": "self-limited growth", "375 °C": "growth; the deposit rises steeply with a longer dose of Ru(PhEt)(chd), to several layers", "400 to 625 °C": "self-limited growth", "650 °C": "etching"}, "°C": [100, 150, 200, 250, 300], "Ru from the precursor alone, with no sink for its carbon": [0.012, 0, 0, 0, 0, 0, 0.022], "Ru from the precursor alone, if its residues can form solids, and its carbon graphite, with no barrier": [0.012, 0, 0], "atoms a nm² in a cycle with longer doses of Ru(PhEt)(chd)": {"50 °C, where a longer dose's amounts are still changing": {"times as long": [1, 10, 100], "Ru": [140]}, "325 °C": {"times as long": [1, 10, 100], "Ru": [6.5, 21]}, "350 °C": {"times as long": [1, 10, 100], "Ru": [9.3, 34]}, "375 °C": {"times as long": [1, 10, 100], "Ru": [11, 48]}, "400 °C": {"times as long": [1, 10, 100], "Ru": [12, 37]}}, "still_changing_in_the_last_cycle": "50 °C", "where_the_layer_swings_from_cycle_to_cycle_so_that_the_last_ones'_mean_is_given": "75 °C", "C left in broken ligands by its first dose": [18]}, "RPBE": {"outcomes": {"50 to 275 °C": "no growth of Ru", "300 to 650 °C": "etching"}, "°C": [100, 150, 200, 250, 300], "Ru in a cycle": [0.0073, 0.01, 0.015, 0.018, -0.43], "Ru from the precursor alone, with no sink for its carbon": [0, 0.0083, 0, 0.0066, 0.0095, 0.014, 0.018], "Ru from the precursor alone, if its residues can form solids, and its carbon graphite, with no barrier": [0, 0.0083, 0, 0.0066, 0.0095, 0.014, 0.018], "at_275_°C_where_the_cycles_give_no_growth": {"left_on_each_nm2": {"O*": 4.3}}}, "rev-vdW-DF2, if every adsorbate crowds every other": {"50 to 75 °C": "no growth of Ru, with solid RuO2 favoured", "100 to 325 °C": "no growth of Ru, with solid C favoured", "350 to 425 °C": "self-limited growth, with solid C favoured", "450 to 625 °C": "self-limited growth", "650 °C": "etching"}}, "one_simulated_cycle": {"about": "Only the largest amounts are given.", "doses": [{"dose": "Ru(PhEt)(chd)", "gases_given_off_less_taken_up": {"H2(g)": 10, "cyclo[C(CHCH2)CHCHCHCHCH](g)": 0.047, "CO(g)": 0.0078}, "left_after_its_purge": {"O*": 3.3, "CCHC(C)CHCCHC*": 1.8, "CCHCHCCHC*": 0.73, "CCHC(C)CHC*": 0.14}}, {"dose": "O3", "gases_given_off_less_taken_up": {"O2(g)": 24000000, "O3(g)": -16000000, "H2O(g)": 4.0, "H2(g)": 0.079}, "left_after_its_purge": {"O*": 13}}, {"dose": "H2", "gases_given_off_less_taken_up": {"H2(g)": -10, "H2O(g)": 10}, "left_after_its_purge": {"O*": 3.3}}]}, "simulated_window_up_to_400_°C": {"r²SCAN+rVV10": "150 to 400 °C", "RPBE": "none", "what the precursor's own deposition leaves of each window if its carbon can also become graphite with no barrier": {"r²SCAN+rVV10": "150 to 400 °C"}, "caveat": "Within rev-vdW-DF2's window, a long dose of the precursor by itself favours solid C. It might go on decomposing on that solid, which the model can't show, so a real window may end far lower.", "solids_within_a_cycle": "The model keeps such atoms on top, for another dose to remove, so a real film may be less pure, or that solid."}}